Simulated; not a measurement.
{"property": "adsorption energy", "adsorbate": "HBr", "adsorbate_name": "hydrogen bromide", "adsorbate_formula": "HBr", "surface": "bare Ir(111)", "series": ["Adsorption of the hydrides of Ge, As, Se and Br on bare Ir(111), changing the element", "Adsorption of the hydrogen halides on bare Ir(111), changing the halogen", "Adsorption of HBr on the close-packed faces of bare metals, changing the metal"], "definition": "The energy of the slab with one adsorbate, less those of the relaxed clean slab and the free adsorbate, so that a negative one means binding. It has no zero-point, thermal or spin–orbit term.", "method": "Plane-wave PAW DFT, with a dipole correction and Gaussian smearing of 0.2 eV, extrapolated to none. r²SCAN+rVV10 relaxed the slabs at a cutoff of 570 eV with a shifted 2×2 mesh, and their energies are single points with a shifted 3×3 mesh. rev-vdW-DF2, vdW-DF2 and RPBE each relaxed the lowest structure and its references again, with no search of its own (so a looser form may be lower in it) and with the slab scaled to its own lattice, at 510 eV (570 for vdW-DF2). The free adsorbate is in a box, at Γ with 0.01 eV of smearing. The DFT code's cutoffs are the middle of a smooth edge, and its single points have its search for lower electronic states. The slab's runs have no spin.", "slab": "The slab was cut from the bulk crystal, with 4 atomic layers. The lowest 2 are held at the bulk's places. Its cell has 64 Ir, and one adsorbate on one side, which is 0.98 per nm².", "search": "The learned potential PET-MAD with D3 and another learned potential proposed poses from 208 starts and 24 further moves. DFT took a few steps in 12 trials, and went on to relax 5. The search was for the whole molecule, and didn't look for its reactions, whose products may lie much lower. Starts were put in contact, so a barrier may lie between the gas and a structure here.", "known_errors": "Against 16 measured energies of NH₃ and small organic molecules on Cu, Ag, Au and Pt, r²SCAN+rVV10 failed our check. It missed them by 0.22 eV on average (31% of their mean), always binding too strongly, and changes between like cases by 0.22 eV (42%). The other methods' errors in the energies were 11% in rev-vdW-DF2, 34% in vdW-DF2 and 55% in RPBE (4 cases). None of those adsorbates had Br. Against the RPA on its own structures, on Cu, Ru, Mo and TiN, r²SCAN+rVV10 bound molecules more strongly by 0.42 eV on average (44%, in 38 cases), and atoms and radicals by 0.45 eV (12%, in 17). rev-vdW-DF2 did so by 21% and 13%. In 70 random cases, two searches that were at least as thorough as this one differed by over 0.05 eV in five (by up to 1.2 eV, or about 50%), and in a sixth only one of them found a minimum with the molecule whole. So a lower structure is missed in a few per cent or more. In 25 cases, 1.3 to 2 times the area moved the energy by 0.02 eV on average (1%), and 0.19 at most. On ten metallic faces two more held layers moved CO's and O's energies by 0.06 eV on average (2%), and by 0.13 at most. ", "adsorption_energy_eV": {"r²SCAN+rVV10": -0.47, "rev-vdW-DF2": -0.37, "vdW-DF2": -0.21, "RPBE": -0.02}, "lower_product_from_another_start": {"about": "So in r²SCAN+rVV10 the whole adsorbate is at best metastable. The barrier to this wasn't calculated and may be high, and other products may lie lower.", "binding": "It is split into Br (bonded to the surface's Ir) and H (bonded to the surface's Ir). Within the adsorbate 1 Br–H bond opened.", "energy_from_the_same_zero_eV": {"r²SCAN+rVV10": -2.02, "rev-vdW-DF2": -1.77}}, "in_r²SCAN+rVV10": {"geometry": {"about": "A bond here is a distance within 0.4 Å of the sum of two covalent radii, or 0.3 Å with H.", "binding": "Its Br is bonded to 1 Ir of the surface.", "bonds_to_the_surface": {"adsorbate Br to surface Ir": {"ang": [2.65], "bond_index_ICOBI": [0.24]}}, "height_of_its_lowest_Br_over_the_outermost_Ir_ang": 2.71, "its_most_changed_bonds_free_and_adsorbed_ang": {"Br–H": [[1.418, 1.435]]}, "largest_move_in_the_slab_but_for_H_ang": {"Ir": 0.06}, "shortest_distance_to_its_periodic_images_ang": 9.45}, "parts_of_the_energy_eV": {"straining_the_slab": 0.04, "straining_the_adsorbate": 0.0, "joining_the_two_in_those_shapes": -0.51}, "rVV10's_term_within_the_whole_eV": -0.24, "bader_charges_e": {"net_on_the_adsorbate's_atoms": 0.14, "at_its_closest_bonds_before_and_after": {"adsorbate Br": [-0.13, -0.02], "surface Ir": [-0.07, -0.01]}}, "dipole_of_the_free_adsorbate_debye": 0.83, "work_function_clean_and_covered_eV": [5.63, 4.94], "d_band_centre_of_the_clean_site_from_the_fermi_level_eV": {"Ir": -2.32}, "vibrations": {"about": "Harmonic and unscaled. The slab is fixed but for atoms bonded to the adsorbate (unless 6.5 or more times as heavy as their partner), so some modes are partly the slab's. The zero-point change is with all of it fixed. The adsorbed list has only modes with over 12% of their kinetic energy on the adsorbate. Modes against the surface are rough, and those under 100 cm⁻¹ aren't listed.", "free_per_cm": [2640], "adsorbed_per_cm": [2470, 399], "change_of_zero_point_energy_on_adsorption_eV": 0.02}, "structure": {"about": "In Å, from the slab's nearest atom, with z along the outward normal.", "cell_ang": [[10.844, 0.0, 0.0], [-5.422, 9.391, 0.0], [0.0, 0.0, 24.0]], "adsorbate": ["Br -0.04 0.00 2.65", "H 1.35 0.25 2.87"], "nearest_atoms_of_the_slab": ["Ir 0.00 0.00 0.00", "Ir 2.73 0.00 -0.06", "Ir 1.36 2.37 -0.07", "Ir -2.73 0.00 -0.06", "Ir -1.37 -2.36 -0.07", "Ir -1.36 2.37 -0.06", "Ir 1.37 -2.36 -0.07", "Ir 4.06 2.35 -0.06", "Ir 4.06 -2.35 -0.06", "Ir 5.42 0.00 -0.06"]}}, "as_the_other_functionals_relaxed_it": {"rev-vdW-DF2": {"lattice_longer_by_percent": 0.6, "bond_from_its_Br_to_Ir_ang": 2.68}, "vdW-DF2": {"lattice_longer_by_percent": 4.0, "binding": "No atom of it is within bonding distance of the surface, and it has no ordinary hydrogen bond.", "distance_from_its_Br_to_Ir_ang": 3.38}, "RPBE": {"lattice_longer_by_percent": 1.4, "binding": "No atom of it is within bonding distance of the surface, and it has no ordinary hydrogen bond.", "distance_from_its_H_to_Ir_ang": 3.52}}, "orbital_levels_from_the_vacuum_eV": {"about": "An empty level within 1.2 eV of the vacuum is left out.", "r²SCAN+rVV10": {"free_adsorbate": {"highest_filled": -7.74}}}, "runs_below": "They are those on the slab with its adsorbate, and any that ran out of memory. The references' had like inputs, and are left out with their warnings. The first steps were stopped after six on purpose, which the DFT code can call a failure.", "run_times": ["relaxations with a learned potential, and not DFT (66 atoms): 11 s on one shared H100.", "search for poses with the learned potential PET-MAD-S 1.6.0 and D3 (66 atoms): 670 s on 16 vCPUs (AMD EPYC).", "r²SCAN+rVV10 first steps from several poses in the DFT code, 4 runs (66 atoms): 312 to 863 s each on 8 vCPUs (AMD EPYC).", "r²SCAN+rVV10 relaxation, 3 runs (66 atoms): 167 to 480 s each on 8 vCPUs (AMD EPYC).", "r²SCAN+rVV10 forces at displaced structures, for vibrations, in the DFT code, 2 runs (66 atoms): 1,099 to 1,294 s each on 8 vCPUs (AMD EPYC).", "r²SCAN+rVV10 single point, 4 runs (66 atoms): 383 to 847 s each on 8 vCPUs (AMD EPYC).", "rev-vdW-DF2 relaxation, 2 runs (66 atoms): 122 to 128 s each on 8 vCPUs (AMD EPYC).", "rev-vdW-DF2 single point, 2 runs (66 atoms): 106 to 120 s each on 8 vCPUs (AMD EPYC).", "vdW-DF2 relaxation, 2 runs (66 atoms): 179 to 301 s each on 8 vCPUs (AMD EPYC).", "vdW-DF2 single point, 2 runs (66 atoms): 129 to 335 s each on 8 vCPUs (AMD EPYC, Intel Xeon).", "RPBE relaxation, 2 runs (66 atoms): 109 to 387 s each on 8 vCPUs (AMD EPYC).", "RPBE single point, 2 runs (66 atoms): 107 to 158 s each on 8 vCPUs (AMD EPYC)."]}